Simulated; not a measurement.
{"formula": "Sr2RhCu", "space_group": "Amm2", "property": "Bader charges", "method": {"name": "r²SCAN, with Bader's analysis of the density", "program": "our DFT code", "known_error": "In our tests on over 100 crystals, our DFT code's and VASP's mean charges of an element differed by 0.01 e in the median, and by about 0.3 e at most, in perchlorates, where our DFT code's match a calculation with all the electrons."}, "notes": ["A Bader charge is not an oxidation state: in a salt it's usually smaller, and in an alloy it also counts how the atoms share the space.", "Our own script averages the atoms' charges, and gives any maximum of the density on a bond between two like atoms of a non-metal or metalloid to those atoms.", "Electrons between the atoms, as in an electride, count as an atom's unless the density has a maximum there."], "caution": "The crystal's structure or ground state is in some doubt; see the notes after the results.", "structure": {"cell": {"a": 4.356, "b": 4.463, "c": 11.028}, "sites": [["Sr", "2a", 0, 0, 0], ["Sr", "2b", 0.5, 0, 0.2814], ["Rh", "2a", 0, 0, 0.6912], ["Cu", "2b", 0.5, 0, 0.5888]], "relaxed_in": "r²SCAN", "starting_structure": "a calculated one from the Alexandria database"}, "values": {"mean_charges_e": {"Sr": 1.24, "Rh": -1.58, "Cu": -0.9}, "mean_basin_volumes_Å3": {"Sr": 22.1, "Rh": 35.4, "Cu": 27.6}}, "ground_state": {"method": "r²SCAN", "program": "our DFT code", "energy_above_hull_meV_per_atom": 38, "magnetic_order": "none"}, "notes_on_the_results": {"notes": ["The remaining notes are on the crystal's structure and ground state.", "The crystal lies 38 meV per atom above another structure of this formula, one from OQMD in space group R3m."]}, "run_times": {"this_property": ["Our DFT code, r²SCAN single point with Bader charges (4 atoms, 1,944 k-points): 88 s on 4 vCPUs (Intel Xeon)."]}}